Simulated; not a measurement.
{"pair": "Cr–Sn", "atomic_numbers": [24, 50], "series": ["Short-range repulsion between Cr and another atom", "Short-range repulsion between Sn and another atom"], "about": "The energy of two neutral atoms as they're pushed together, over that of the separate atoms in the same method. It sets how an ion scatters and slows in plasma etching, sputtering and implantation. Each value is that of the lowest electronic state found with the nuclei at rest. A real collision can be too fast to stay in that state, and can eject electrons, and in a solid the neighbours change the last few eV.", "method": "All-electron calculations in PySCF, spin-unrestricted, with scalar relativity (spin-free X2C), Gaussian nuclei, density fitting and no spin–orbit coupling. The basis is Dyall's uncontracted all-electron triple-zeta one, to which we added even-tempered diffuse functions, and d and f functions in its gaps. It has no counterpoise correction. Of the functionals, r²SCAN is the main one, and only ωB97M-V has a term for dispersion.", "search": "At each distance r²SCAN searched the spins and the numbers of filled σ, π, δ and φ orbitals, in the like double-zeta basis, with real orbitals and the symmetry C2v. It moved one electron at a time, tried the neighbouring distances' configurations and orbitals, and tried opposite spins on the two atoms. The other methods ranked up to twelve of its configurations within 2 eV of its lowest, in that basis. Its own lowest few and each of theirs were then run in the triple-zeta basis, where each method gives its lowest. They all start from r²SCAN's orbitals, so they can miss a state that it puts higher or lacks, as where Hartree–Fock would part the two spins further, or slide into another of the same symmetry. No solution's stability was tested, so one may be a saddle point, and too high. For each free atom, up to eight within 2 eV were run in every method. A d-block atom was also run from every high-spin filling of its s and d orbitals, and of their hybrids. Under about 100 eV, Hartree–Fock then made a like search of its own for the pair, and gives the lower of its two results. MP2 and CCSD(T) weren't run on that search's states.", "correlated_methods": "CCSD(T) is unrestricted MP2 in the triple-zeta basis, plus the difference between CCSD(T) and MP2 in the double-zeta one, without its highest empty orbitals. For the pair it's the lowest over the configurations that are lowest in r²SCAN, ωB97M-V or MP2. A run with an amplitude over 0.6 has broken down, and isn't counted, for the pair or for an atom. CCSD(T) also needs the same Hartree–Fock determinant in both bases. So under 100 eV it isn't given where a jump in the difference between their MP2 correlation energies suggests otherwise, as at about 0.2% of points. MP2 and CCSD(T) correlate the outer 36 of the 74 electrons, and are given only at distances where a gap still lies between those and the rest. In MP2 tests of four heavy pairs that freeze shallow shells, that raised the repulsion by up to 4% at 20 to 110 eV, and by up to 16% at a few eV.", "formulas": "ZBL, Kr–C and Molière aren't calculations of this pair. They're the general screened Coulomb formulas that simulators of sputtering and implantation use, with the last two on Firsov's screening length, as in SDTrimSP's manual (Mutzke et al., report IPP 2019-02).", "numerical_checks": "A sample of 89 pairs was searched again, about twice as widely. Atoms with open d shells are the hardest to search, and there is one such atom in 39 of those pairs, and two in 14. Of the sample's 1845 distances, the second search was over 0.05 eV lower at 5 (at worst by 0.08 eV, for Mg–La at 2.2 Å, or 4% of its energy of 2.11 eV), and the first at 4 (at worst by 0.12 eV, for Br–Zr at 2 Å, or 7.1% of its energy of -1.67 eV). At 24 test geometries of 12 pairs, a much finer grid, exact integrals on the same density, and dropping fewer nearly dependent functions each moved r²SCAN's repulsion by at most 0.004 eV, and at most 0.7%.", "lab_check": "This sort of pair hasn't been checked against measurements, which we have only for pairs of noble gases. Pairs of noble gases missed our check against 26 curves of 14 pairs, which were fitted to the scattering of fast beams between 1954 and 1974, and mostly come from one review (Leonas, Sov. Phys. Usp. 15, 266 (1973)). At the middles of those curves, from 0.4 to 78 eV, r²SCAN's closest approach is off by a mean 5.4% (the mark was 5%, the signed mean is +3.7% and the worst 13%), CCSD(T)'s by 5.4% and the ZBL formula's by 9.7%. In its changes between pairs, of a mean 0.61 Å, r²SCAN is off by 21% (the mark was a third), with the right sign in 219 of the 222 over 0.1 Å.", "doubts": ["Some of these results are doubtful; see the notes after them."], "free_atoms_in_r²SCAN": {"Cr": {"spin": 6, "highest_filled_level_eV": -3.82}, "Sn": {"spin": 2, "highest_filled_level_eV": -4.41}}, "energies_eV": [{"distance_Å": 0.3, "r²SCAN": 7751.3, "LDA": 7730.3, "PBE0": 7746.8, "ωB97M-V": 7750.9, "Hartree–Fock": 7762.1, "MP2": 7756.1, "CCSD(T)": 7756.7, "ZBL": 7814.3, "Kr–C": 7595.4, "Molière": 7945.9}, {"distance_Å": 0.35, "r²SCAN": 5222.5, "LDA": 5204.9, "PBE0": 5218.8, "ωB97M-V": 5221.9, "Hartree–Fock": 5230.9, "MP2": 5225.0, "CCSD(T)": 5225.5, "ZBL": 5267.5, "Kr–C": 5129.8, "Molière": 5597.4}, {"distance_Å": 0.4, "r²SCAN": 3653.3, "LDA": 3637.8, "PBE0": 3650.2, "ωB97M-V": 3652.9, "Hartree–Fock": 3661.5, "MP2": 3656.0, "CCSD(T)": 3656.3, "ZBL": 3673.1, "Kr–C": 3575.0, "Molière": 4069.4}, {"distance_Å": 0.45, "r²SCAN": 2644.0, "LDA": 2630.8, "PBE0": 2641.8, "ωB97M-V": 2644.3, "Hartree–Fock": 2652.1, "MP2": 2647.3, "CCSD(T)": 2647.7, "ZBL": 2631.8, "Kr–C": 2555.1, "Molière": 3026.1}, {"distance_Å": 0.5, "r²SCAN": 1954.2, "LDA": 1942.7, "PBE0": 1952.6, "ωB97M-V": 1954.5, "Hartree–Fock": 1963.4, "MP2": 1956.7, "CCSD(T)": 1957.6, "ZBL": 1928.0, "Kr–C": 1864.8, "Molière": 2288.2}, {"distance_Å": 0.6, "r²SCAN": 1059.7, "LDA": 1051.2, "PBE0": 1058.4, "ωB97M-V": 1060.0, "Hartree–Fock": 1066.7, "MP2": 1060.8, "CCSD(T)": 1061.5, "ZBL": 1090.0, "Kr–C": 1044.8, "Molière": 1355.1}, {"distance_Å": 0.7, "r²SCAN": 604.7, "LDA": 598.1, "PBE0": 604.0, "ωB97M-V": 605.2, "Hartree–Fock": 611.8, "MP2": 604.9, "CCSD(T)": 606.1, "ZBL": 649.4, "Kr–C": 616.9, "Molière": 828.8}, {"distance_Å": 0.8, "r²SCAN": 370.1, "LDA": 364.6, "PBE0": 369.7, "ωB97M-V": 370.6, "Hartree–Fock": 377.2, "MP2": 369.5, "CCSD(T)": 370.9, "ZBL": 402.2, "Kr–C": 378.6, "Molière": 518.3}, {"distance_Å": 0.9, "r²SCAN": 239.8, "LDA": 235.1, "PBE0": 239.5, "ωB97M-V": 240.0, "Hartree–Fock": 246.5, "MP2": 238.7, "CCSD(T)": 240.1, "ZBL": 256.7, "Kr–C": 239.3, "Molière": 329.4}, {"distance_Å": 1.0, "r²SCAN": 159.7, "LDA": 155.5, "PBE0": 159.7, "ωB97M-V": 160.0, "Hartree–Fock": 166.8, "MP2": 158.8, "CCSD(T)": 160.4, "ZBL": 168.0, "Kr–C": 154.6, "Molière": 212.0}, {"distance_Å": 1.1, "r²SCAN": 106.5, "LDA": 102.3, "PBE0": 106.5, "ωB97M-V": 106.7, "Hartree–Fock": 112.5, "MP2": 105.6, "CCSD(T)": 106.9, "ZBL": 112.3, "Kr–C": 101.6, "Molière": 137.9}, {"distance_Å": 1.2, "r²SCAN": 70.52, "LDA": 67.2, "PBE0": 70.91, "ωB97M-V": 71.12, "Hartree–Fock": 76.08, "MP2": 71.27, "CCSD(T)": 71.16, "ZBL": 76.51, "Kr–C": 67.59, "Molière": 90.4}, {"distance_Å": 1.3, "r²SCAN": 46.47, "LDA": 43.64, "PBE0": 46.93, "ωB97M-V": 47.0, "Hartree–Fock": 50.7, "MP2": 47.18, "CCSD(T)": 46.92, "ZBL": 53.02, "Kr–C": 45.44, "Molière": 59.69}, {"distance_Å": 1.4, "r²SCAN": 30.19, "LDA": 27.87, "PBE0": 30.65, "ωB97M-V": 30.68, "Hartree–Fock": 33.82, "MP2": 30.85, "CCSD(T)": 30.47, "ZBL": 37.32, "Kr–C": 30.79, "Molière": 39.64}, {"distance_Å": 1.5, "r²SCAN": 19.41, "LDA": 17.47, "PBE0": 19.89, "ωB97M-V": 20.02, "Hartree–Fock": 22.8, "MP2": 20.13, "CCSD(T)": 19.72, "ZBL": 26.65, "Kr–C": 21.01, "Molière": 26.47}, {"distance_Å": 1.6, "r²SCAN": 12.32, "LDA": 10.58, "PBE0": 12.8, "ωB97M-V": 12.91, "Hartree–Fock": 15.5, "MP2": 13.07, "CCSD(T)": 12.62, "ZBL": 19.28, "Kr–C": 14.41, "Molière": 17.75}, {"distance_Å": 1.8, "r²SCAN": 4.498, "LDA": 3.073, "PBE0": 4.928, "ωB97M-V": 5.012, "Hartree–Fock": 7.223, "MP2": 5.224, "CCSD(T)": 4.77, "ZBL": 10.46, "Kr–C": 6.868, "Molière": 8.072}, {"distance_Å": 2.0, "r²SCAN": 1.042, "LDA": -0.083, "PBE0": 1.407, "ωB97M-V": 1.455, "Hartree–Fock": 3.219, "MP2": 1.71, "CCSD(T)": 1.304, "ZBL": 5.896, "Kr–C": 3.318, "Molière": 3.717}, {"distance_Å": 2.2, "r²SCAN": -0.42, "LDA": -1.404, "PBE0": -0.117, "ωB97M-V": -0.197, "Hartree–Fock": 1.07, "MP2": -0.044, "CCSD(T)": -0.267, "ZBL": 3.431, "Kr–C": 1.62, "Molière": 1.729}, {"distance_Å": 2.4, "r²SCAN": -1.071, "LDA": -2.008, "PBE0": -0.928, "ωB97M-V": -1.015, "Hartree–Fock": 0.033, "MP2": -0.836, "CCSD(T)": -1.031, "ZBL": 2.046, "Kr–C": 0.798, "Molière": 0.811}], "closest_approach": {"about": "The turning point of a head-on collision with that energy in the centre-of-mass frame, by interpolating each method's energies.", "values": [{"energy_eV": 1, "distance_Å": {"r²SCAN": 2.004, "LDA": 1.91, "PBE0": 2.04, "ωB97M-V": 2.042, "Hartree–Fock": 2.208, "MP2": 2.064, "CCSD(T)": 2.029, "ZBL": 2.689, "Kr–C": 2.336, "Molière": 2.344}, "formulas'_errors_in_%_of_r²SCAN's_distance": {"ZBL": 34.2, "Kr–C": 16.6, "Molière": 17.0}, "of_the_methods_but_Hartree–Fock": {"spread_in_%_of_r²SCAN's_distance": 7.7, "against_ZBL": "all stop the atoms closer together"}}, {"energy_eV": 3, "distance_Å": {"r²SCAN": 1.867, "LDA": 1.803, "PBE0": 1.889, "ωB97M-V": 1.894, "Hartree–Fock": 2.015, "MP2": 1.909, "CCSD(T)": 1.882, "ZBL": 2.251, "Kr–C": 2.028, "Molière": 2.056}, "formulas'_errors_in_%_of_r²SCAN's_distance": {"ZBL": 20.6, "Kr–C": 8.6, "Molière": 10.1}, "of_the_methods_but_Hartree–Fock": {"spread_in_%_of_r²SCAN's_distance": 5.7, "against_ZBL": "all stop the atoms closer together"}}, {"energy_eV": 10, "distance_Å": {"r²SCAN": 1.644, "LDA": 1.611, "PBE0": 1.654, "ωB97M-V": 1.656, "Hartree–Fock": 1.715, "MP2": 1.66, "CCSD(T)": 1.65, "ZBL": 1.815, "Kr–C": 1.698, "Molière": 1.745}, "formulas'_errors_in_%_of_r²SCAN's_distance": {"ZBL": 10.4, "Kr–C": 3.3, "Molière": 6.2}, "of_the_methods_but_Hartree–Fock": {"spread_in_%_of_r²SCAN's_distance": 3.0, "against_ZBL": "all stop the atoms closer together"}}, {"energy_eV": 30, "distance_Å": {"r²SCAN": 1.401, "LDA": 1.384, "PBE0": 1.405, "ωB97M-V": 1.405, "Hartree–Fock": 1.43, "MP2": 1.407, "CCSD(T)": 1.404, "ZBL": 1.464, "Kr–C": 1.407, "Molière": 1.469}, "formulas'_errors_in_%_of_r²SCAN's_distance": {"ZBL": 4.5, "Kr–C": 0.4, "Molière": 4.8}, "of_the_methods_but_Hartree–Fock": {"spread_in_%_of_r²SCAN's_distance": 1.6, "against_ZBL": "all stop the atoms closer together"}}, {"energy_eV": 100, "distance_Å": {"r²SCAN": 1.115, "LDA": 1.105, "PBE0": 1.116, "ωB97M-V": 1.116, "Hartree–Fock": 1.13, "MP2": 1.114, "CCSD(T)": 1.116, "ZBL": 1.13, "Kr–C": 1.104, "Molière": 1.176}, "formulas'_errors_in_%_of_r²SCAN's_distance": {"ZBL": 1.3, "Kr–C": -1.0, "Molière": 5.4}, "of_the_methods_but_Hartree–Fock": {"spread_in_%_of_r²SCAN's_distance": 1.0, "against_ZBL": "all stop the atoms closer together"}}, {"energy_eV": 300, "distance_Å": {"r²SCAN": 0.847, "LDA": 0.843, "PBE0": 0.847, "ωB97M-V": 0.847, "Hartree–Fock": 0.853, "MP2": 0.847, "CCSD(T)": 0.848, "ZBL": 0.865, "Kr–C": 0.85, "Molière": 0.921}, "formulas'_errors_in_%_of_r²SCAN's_distance": {"ZBL": 2.1, "Kr–C": 0.3, "Molière": 8.7}, "of_the_methods_but_Hartree–Fock": {"spread_in_%_of_r²SCAN's_distance": 0.5, "against_ZBL": "all stop the atoms closer together"}}, {"energy_eV": 1000, "distance_Å": {"r²SCAN": 0.61, "LDA": 0.609, "PBE0": 0.61, "ωB97M-V": 0.61, "Hartree–Fock": 0.611, "MP2": 0.61, "CCSD(T)": 0.61, "ZBL": 0.616, "Kr–C": 0.608, "Molière": 0.661}, "formulas'_errors_in_%_of_r²SCAN's_distance": {"ZBL": 1.0, "Kr–C": -0.3, "Molière": 8.4}, "of_the_methods_but_Hartree–Fock": {"spread_in_%_of_r²SCAN's_distance": 0.3, "against_ZBL": "all stop the atoms closer together"}}, {"energy_eV": 3000, "distance_Å": {"r²SCAN": 0.43, "LDA": 0.4293, "PBE0": 0.4299, "ωB97M-V": 0.43, "Hartree–Fock": 0.4304, "MP2": 0.4302, "CCSD(T)": 0.4302, "ZBL": 0.4299, "Kr–C": 0.4257, "Molière": 0.4515}, "formulas'_errors_in_%_of_r²SCAN's_distance": {"ZBL": 0.0, "Kr–C": -1.0, "Molière": 5.0}, "of_the_methods_but_Hartree–Fock": {"spread_in_%_of_r²SCAN's_distance": 0.2, "against_ZBL": "they disagree on the sign"}}]}, "momentum_transfer_cross_section": {"about": "The classical scattering integral of 1 − cos θ over the impact area, at that energy in the centre-of-mass frame, by our own quadrature. A calculated curve counts only where it's positive, so the pair's attraction is left out. The nuclear stopping is the energy that the moving atom loses to one at rest, integrated over the impact area, and so is that area times half its loss in a head-on collision. It's for the elements' mean masses, and leaves out electronic stopping.", "values": [{"energy_eV": 100, "area_Å²": {"r²SCAN": 4.55, "LDA": 4.47, "PBE0": 4.56, "ωB97M-V": 4.56, "Hartree–Fock": 4.67, "MP2": 4.56, "CCSD(T)": 4.56, "ZBL": 4.69, "Kr–C": 4.45, "Molière": 4.98}, "formulas'_errors_in_%_of_r²SCAN's_area": {"ZBL": 3.0, "Kr–C": -2.3, "Molière": 9.3}, "nuclear_stopping": {"Cr on Sn": {"energy_in_the_laboratory_eV": 144, "eV_Å²": {"r²SCAN": 277.0, "ZBL": 286.0}}, "Sn on Cr": {"energy_in_the_laboratory_eV": 328, "eV_Å²": {"r²SCAN": 633.0, "ZBL": 652.0}}}}, {"energy_eV": 300, "area_Å²": {"r²SCAN": 2.76, "LDA": 2.73, "PBE0": 2.76, "ωB97M-V": 2.76, "Hartree–Fock": 2.81, "MP2": 2.75, "CCSD(T)": 2.77, "ZBL": 2.82, "Kr–C": 2.72, "Molière": 3.16}, "formulas'_errors_in_%_of_r²SCAN's_area": {"ZBL": 2.1, "Kr–C": -1.5, "Molière": 14.3}, "nuclear_stopping": {"Cr on Sn": {"energy_in_the_laboratory_eV": 431, "eV_Å²": {"r²SCAN": 505.0, "ZBL": 515.0}}, "Sn on Cr": {"energy_in_the_laboratory_eV": 985, "eV_Å²": {"r²SCAN": 1150.0, "ZBL": 1180.0}}}}, {"energy_eV": 1000, "area_Å²": {"r²SCAN": 1.44, "LDA": 1.43, "PBE0": 1.44, "ωB97M-V": 1.44, "Hartree–Fock": 1.45, "MP2": 1.44, "CCSD(T)": 1.44, "ZBL": 1.49, "Kr–C": 1.45, "Molière": 1.72}, "formulas'_errors_in_%_of_r²SCAN's_area": {"ZBL": 3.4, "Kr–C": 0.6, "Molière": 19.3}, "nuclear_stopping": {"Cr on Sn": {"energy_in_the_laboratory_eV": 1438, "eV_Å²": {"r²SCAN": 878.0, "ZBL": 907.0}}, "Sn on Cr": {"energy_in_the_laboratory_eV": 3283, "eV_Å²": {"r²SCAN": 2000.0, "ZBL": 2070.0}}}}, {"energy_eV": 3000, "area_Å²": {"r²SCAN": 0.758, "LDA": 0.756, "PBE0": 0.758, "ωB97M-V": 0.758, "Hartree–Fock": 0.76, "MP2": 0.759, "CCSD(T)": 0.759, "ZBL": 0.758, "Kr–C": 0.742, "Molière": 0.861}, "formulas'_errors_in_%_of_r²SCAN's_area": {"ZBL": 0.0, "Kr–C": -2.1, "Molière": 13.5}, "nuclear_stopping": {"Cr on Sn": {"energy_in_the_laboratory_eV": 4314, "eV_Å²": {"r²SCAN": 1390.0, "ZBL": 1390.0}}, "Sn on Cr": {"energy_in_the_laboratory_eV": 9849, "eV_Å²": {"r²SCAN": 3160.0, "ZBL": 3160.0}}}}]}, "electronic_states": {"about": "In r²SCAN. The screening is the energy as a share of the bare nuclei's repulsion. The spin is the excess of electrons with one spin over those with the other, or 2S. Where S² is well over S(S + 1), the determinant mixes several spin states, and its spin needn't be the true ground state's. Other methods' spins are given where their lowest configuration's differs. A dipole is positive if the second atom's end is. The next configuration's energy is over the lowest's, and is given only where one that was run lies within 1 eV. It has to differ in its numbers of σ, π, δ or φ electrons, or of doubly filled orbitals.", "values": [{"distance_Å": 0.3, "screening": 0.135, "electrons": "30 σ, 31 π, 12 δ, 1 φ", "spin": 2, "S²": 2.19, "highest_filled_level_eV": -5.25, "dipole_D": 1.84, "next_configuration_eV": 0.35, "starts_tried": 10}, {"distance_Å": 0.35, "screening": 0.106, "electrons": "30 σ, 32 π, 12 δ", "spin": 0, "S²": 0.0, "highest_filled_level_eV": -5.72, "dipole_D": 2.12, "starts_tried": 6}, {"distance_Å": 0.4, "screening": 0.0846, "electrons": "30 σ, 32 π, 12 δ", "spin": 0, "S²": 0.0, "highest_filled_level_eV": -5.72, "dipole_D": 1.48, "starts_tried": 7}, {"distance_Å": 0.45, "screening": 0.0689, "electrons": "30 σ, 32 π, 12 δ", "spin": 0, "S²": 0.75, "highest_filled_level_eV": -5.8, "dipole_D": 0.15, "starts_tried": 15}, {"distance_Å": 0.5, "screening": 0.0565, "electrons": "30 σ, 32 π, 12 δ", "spin": 0, "S²": 0.0, "highest_filled_level_eV": -5.73, "dipole_D": -3.73, "spin_in_other_methods": {"Hartree–Fock": 2}, "next_configuration_eV": 0.61, "starts_tried": 8}, {"distance_Å": 0.6, "screening": 0.0368, "electrons": "30 σ, 32 π, 12 δ", "spin": 0, "S²": 0.0, "highest_filled_level_eV": -4.54, "dipole_D": -2.73, "next_configuration_eV": 0.6, "starts_tried": 10}, {"distance_Å": 0.7, "screening": 0.0245, "electrons": "30 σ, 32 π, 12 δ", "spin": 0, "S²": 0.0, "highest_filled_level_eV": -4.65, "dipole_D": -2.27, "starts_tried": 10}, {"distance_Å": 0.8, "screening": 0.0171, "electrons": "30 σ, 32 π, 12 δ", "spin": 0, "S²": 0.0, "highest_filled_level_eV": -4.92, "dipole_D": -2.43, "starts_tried": 10}, {"distance_Å": 0.9, "screening": 0.0125, "electrons": "30 σ, 32 π, 12 δ", "spin": 0, "S²": 0.08, "highest_filled_level_eV": -5.04, "dipole_D": -3.2, "next_configuration_eV": 0.71, "starts_tried": 13}, {"distance_Å": 1.0, "screening": 0.00924, "electrons": "30 σ, 32 π, 12 δ", "spin": 0, "S²": 1.11, "highest_filled_level_eV": -4.46, "dipole_D": -4.45, "spin_in_other_methods": {"Hartree–Fock": 4}, "next_configuration_eV": 0.18, "starts_tried": 26}, {"distance_Å": 1.1, "screening": 0.00678, "electrons": "30 σ, 32 π, 12 δ", "spin": 0, "S²": 0.85, "highest_filled_level_eV": -4.28, "dipole_D": -4.26, "spin_in_other_methods": {"Hartree–Fock": 6}, "next_configuration_eV": 0.46, "starts_tried": 26}, {"distance_Å": 1.2, "screening": 0.0049, "electrons": "31 σ, 32 π, 11 δ", "spin": 2, "S²": 2.68, "highest_filled_level_eV": -4.5, "dipole_D": -1.91, "spin_in_other_methods": {"Hartree–Fock": 6}, "next_configuration_eV": 0.52, "starts_tried": 47}, {"distance_Å": 1.3, "screening": 0.0035, "electrons": "31 σ, 33 π, 10 δ", "spin": 4, "S²": 6.2, "highest_filled_level_eV": -3.89, "dipole_D": -2.15, "spin_in_other_methods": {"LDA": 2}, "next_configuration_eV": 0.26, "starts_tried": 40}, {"distance_Å": 1.4, "screening": 0.00245, "electrons": "32 σ, 32 π, 10 δ", "spin": 4, "S²": 6.46, "highest_filled_level_eV": -4.03, "dipole_D": -0.33, "spin_in_other_methods": {"LDA": 2, "ωB97M-V": 2, "CCSD(T)": 2}, "next_configuration_eV": 0.29, "starts_tried": 35}, {"distance_Å": 1.5, "screening": 0.00168, "electrons": "32 σ, 32 π, 10 δ", "spin": 4, "S²": 6.44, "highest_filled_level_eV": -4.27, "dipole_D": -0.75, "next_configuration_eV": 0.91, "starts_tried": 29}, {"distance_Å": 1.6, "screening": 0.00114, "electrons": "32 σ, 32 π, 10 δ", "spin": 4, "S²": 6.48, "highest_filled_level_eV": -4.5, "dipole_D": -1.15, "starts_tried": 27}, {"distance_Å": 1.8, "screening": 0.000469, "electrons": "32 σ, 32 π, 10 δ", "spin": 4, "S²": 6.68, "highest_filled_level_eV": -4.66, "dipole_D": -1.81, "next_configuration_eV": 0.95, "starts_tried": 29}, {"distance_Å": 2.0, "screening": 0.000121, "electrons": "32 σ, 32 π, 10 δ", "spin": 4, "S²": 6.99, "highest_filled_level_eV": -4.41, "dipole_D": -2.34, "spin_in_other_methods": {"Hartree–Fock": 8}, "next_configuration_eV": 0.62, "starts_tried": 30}, {"distance_Å": 2.2, "screening": -5.34e-05, "electrons": "32 σ, 32 π, 10 δ", "spin": 4, "S²": 7.28, "highest_filled_level_eV": -4.24, "dipole_D": -2.74, "spin_in_other_methods": {"Hartree–Fock": 8, "MP2": 8}, "next_configuration_eV": 0.16, "starts_tried": 33}, {"distance_Å": 2.4, "screening": -0.000149, "electrons": "33 σ, 31 π, 10 δ", "spin": 4, "S²": 6.92, "highest_filled_level_eV": -4.26, "dipole_D": -2.53, "spin_in_other_methods": {"Hartree–Fock": 8, "MP2": 8}, "next_configuration_eV": 0.11, "starts_tried": 36}]}, "convergence_with_the_basis": [{"distance_Å": 0.45, "r²SCAN_eV": {"double_zeta": 2684.7, "triple_zeta": 2644.0, "quadruple_zeta": 2637.6}, "triple_over_quadruple_in_%": 0.2}, {"distance_Å": 0.9, "r²SCAN_eV": {"double_zeta": 245.3, "triple_zeta": 239.8, "quadruple_zeta": 238.9}, "triple_over_quadruple_in_%": 0.4}, {"distance_Å": 1.4, "r²SCAN_eV": {"double_zeta": 30.39, "triple_zeta": 30.19, "quadruple_zeta": 30.14}, "triple_over_quadruple_in_%": 0.1}, {"distance_Å": 1.8, "r²SCAN_eV": {"double_zeta": 4.487, "triple_zeta": 4.498, "quadruple_zeta": 4.478}, "triple_over_quadruple_in_%": 0.5}], "against_VASP": {"about": "How close VASP's PAW files can come. These are other runs than those above: r²SCAN without spin and with Fermi smearing of 0.3 eV, for the pair and its atoms, so that both codes treat spin and occupations alike. The values are free energies. VASP had its PBE-made files, a cubic box of 11 Å and the stated cutoff. Its error is against PySCF with all electrons, and includes those of its frozen cores, its overlapping spheres, its cutoff and its box, and that of PySCF's basis. The box's reached 3.5% in tests with Cs, at 3 eV. VASP's error is given as a percentage only where the all-electron repulsion is over 3 eV. A null is a run that didn't converge or finish, as VASP's may not where its spheres overlap far.", "values": [{"distance_Å": 0.9, "all_electrons_eV": 235.0, "VASP_eV": {"Cr and Sn at 400 eV": 44.49, "Cr_pv and Sn_d at 400 eV": 109.1, "Cr_sv_GW and Sn_sv_GW at 900 eV": 287.9}, "error_in_%": {"Cr and Sn at 400 eV": -81.1, "Cr_pv and Sn_d at 400 eV": -53.6, "Cr_sv_GW and Sn_sv_GW at 900 eV": 22.5}}, {"distance_Å": 1.0, "all_electrons_eV": 155.0, "VASP_eV": {"Cr and Sn at 400 eV": 30.07, "Cr_pv and Sn_d at 400 eV": 61.79, "Cr_sv_GW and Sn_sv_GW at 900 eV": 171.9}, "error_in_%": {"Cr and Sn at 400 eV": -80.6, "Cr_pv and Sn_d at 400 eV": -60.1, "Cr_sv_GW and Sn_sv_GW at 900 eV": 10.9}}, {"distance_Å": 1.1, "all_electrons_eV": 101.8, "VASP_eV": {"Cr and Sn at 400 eV": 20.83, "Cr_pv and Sn_d at 400 eV": 38.21, "Cr_sv_GW and Sn_sv_GW at 900 eV": 105.7}, "error_in_%": {"Cr and Sn at 400 eV": -79.5, "Cr_pv and Sn_d at 400 eV": -62.5, "Cr_sv_GW and Sn_sv_GW at 900 eV": 3.7}}, {"distance_Å": 1.2, "all_electrons_eV": 66.23, "VASP_eV": {"Cr and Sn at 400 eV": 14.69, "Cr_pv and Sn_d at 400 eV": 26.81, "Cr_sv_GW and Sn_sv_GW at 900 eV": 66.81}, "error_in_%": {"Cr and Sn at 400 eV": -77.8, "Cr_pv and Sn_d at 400 eV": -59.5, "Cr_sv_GW and Sn_sv_GW at 900 eV": 0.9}}, {"distance_Å": 1.3, "all_electrons_eV": 42.55, "VASP_eV": {"Cr and Sn at 400 eV": 10.51, "Cr_pv and Sn_d at 400 eV": 20.68, "Cr_sv_GW and Sn_sv_GW at 900 eV": 42.62}, "error_in_%": {"Cr and Sn at 400 eV": -75.3, "Cr_pv and Sn_d at 400 eV": -51.4, "Cr_sv_GW and Sn_sv_GW at 900 eV": 0.2}}, {"distance_Å": 1.4, "all_electrons_eV": 26.98, "VASP_eV": {"Cr and Sn at 400 eV": 7.582, "Cr_pv and Sn_d at 400 eV": 16.34, "Cr_sv_GW and Sn_sv_GW at 900 eV": 27.0}, "error_in_%": {"Cr and Sn at 400 eV": -71.9, "Cr_pv and Sn_d at 400 eV": -39.4, "Cr_sv_GW and Sn_sv_GW at 900 eV": 0.1}}, {"distance_Å": 1.5, "all_electrons_eV": 16.79, "VASP_eV": {"Cr and Sn at 400 eV": 5.358, "Cr_pv and Sn_d at 400 eV": 12.45, "Cr_sv_GW and Sn_sv_GW at 900 eV": 16.8}, "error_in_%": {"Cr and Sn at 400 eV": -68.1, "Cr_pv and Sn_d at 400 eV": -25.9, "Cr_sv_GW and Sn_sv_GW at 900 eV": 0.0}}, {"distance_Å": 1.6, "all_electrons_eV": 10.01, "VASP_eV": {"Cr and Sn at 400 eV": 3.507, "Cr_pv and Sn_d at 400 eV": 8.705, "Cr_sv_GW and Sn_sv_GW at 900 eV": 10.02}, "error_in_%": {"Cr and Sn at 400 eV": -65.0, "Cr_pv and Sn_d at 400 eV": -13.0, "Cr_sv_GW and Sn_sv_GW at 900 eV": 0.1}}, {"distance_Å": 1.8, "all_electrons_eV": 2.234, "VASP_eV": {"Cr and Sn at 400 eV": 0.481, "Cr_pv and Sn_d at 400 eV": 2.412, "Cr_sv_GW and Sn_sv_GW at 900 eV": 2.255}}, {"distance_Å": 2.0, "all_electrons_eV": -1.254, "VASP_eV": {"Cr and Sn at 400 eV": -1.631, "Cr_pv and Sn_d at 400 eV": -1.124, "Cr_sv_GW and Sn_sv_GW at 900 eV": -1.226}}, {"distance_Å": 2.2, "all_electrons_eV": -2.615, "VASP_eV": {"Cr and Sn at 400 eV": -2.705, "Cr_pv and Sn_d at 400 eV": -2.536, "Cr_sv_GW and Sn_sv_GW at 900 eV": -2.582}}]}, "notes_on_the_results": {"doubts": ["At 1.3 Å a coupled-cluster amplitude is over 0.25, so one determinant describes the pair poorly, and MP2 and CCSD(T) are less sure there."]}, "run_times": ["a free atom's levels in PySCF, in r²SCAN and then Hartree–Fock, to choose its frozen core, 2 runs (1 atoms): 7 to 9 s each on 16 vCPUs (AMD EPYC).", "all-electron runs of a free atom in PySCF: a search of its configurations in r²SCAN, and then LDA, PBE0, ωB97M-V, Hartree–Fock, MP2 and CCSD(T), 2 runs (1 atoms): 36 to 44 s each on 16 vCPUs (AMD EPYC).", "all-electron runs of the pair at each distance in PySCF: a search of its configurations in r²SCAN, and then LDA, PBE0, ωB97M-V, Hartree–Fock, MP2 and CCSD(T) (2 atoms): 6,727 s on 32 vCPUs (Intel Xeon).", "a search of the pair's configurations, in all-electron Hartree–Fock in PySCF (2 atoms): 2,068 s on 16 vCPUs (AMD EPYC).", "all-electron runs of a free atom in PySCF, from each high-spin filling of its s and d orbitals: r²SCAN, LDA, PBE0, ωB97M-V, Hartree–Fock, MP2 and CCSD(T) (1 atoms): 90 s on 16 vCPUs (AMD EPYC).", "all-electron r²SCAN single points without spin in PySCF, of the pair and its atoms (2 atoms): 288 s on 16 vCPUs (AMD EPYC)."]}